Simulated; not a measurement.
{"formula": "RbNa2B6O10Cl", "space_group": "P2_12_12_1", "property": "effective masses", "method": {"name": "r²SCAN without spin–orbit coupling or phonons, as the bare bands' conductivity masses, averaged over each edge's carriers at 300 K", "program": "The DFT code and BoltzTraP2 26.3.1", "known_error": "We have no test on bands as narrow as its holes', whose masses depend strongly on the functional, and whose real carriers often hop as small polarons, while in our tests the electrons' masses of 12 semiconductors were 8% off HSE06's."}, "notes": ["A carrier's mass is the harmonic mean over directions.", "The distance to the next band is the least at one k-point, among the states within 0.1 eV of the edge.", "Coordinates of k are in the reciprocal axes of the conventional cell.", "The remaining notes are on the crystal's structure and ground state.", "The gap in r²SCAN is typically 20 to 30% too narrow, by our tests."], "caution": "Some of these results are doubtful; see the notes after them.", "structure": {"cell": {"a": 8.381, "b": 9.59, "c": 12.731}, "sites": [["Rb", "4a", 0.0233, 0.2447, 0.2644], ["Na", "4a", 0.0435, 0.2825, 0.7592], ["Na", "4a", 0.2426, 0.4958, 0.036], ["B", "4a", 0.0377, 0.2357, 0.9884], ["B", "4a", 0.0438, 0.7602, 0.9779], ["B", "4a", 0.1141, 0.0009, 0.9213], ["B", "4a", 0.1999, 0.0051, 0.7269], ["B", "4a", 0.2131, 0.1367, 0.5591], ["B", "4a", 0.2115, 0.8666, 0.5601], ["O", "4a", 0.0093, 0.1236, 0.9239], ["O", "4a", 0.0091, 0.8774, 0.9202], ["O", "4a", 0.0574, 0.151, 0.5133], ["O", "4a", 0.0651, 0.8439, 0.504], ["O", "4a", 0.174, 0.2459, 0.0471], ["O", "4a", 0.1848, 0.882, 0.6737], ["O", "4a", 0.183, 0.7479, 0.0331], ["O", "4a", 0.2067, 0.1291, 0.6744], ["O", "4a", 0.2128, 0.9985, 0.0208], ["O", "4a", 0.2195, 0.0036, 0.8326], ["Cl", "4a", 0.2415, 0.5156, 0.312]], "relaxed_in": "r²SCAN", "starting_structure": "a measured one from the Crystallography Open Database"}, "values": {"electron_mass_mₑ": 0.56, "electron_masses_by_direction_mₑ": {"along a": 0.54, "along b": 0.57, "along c": 0.57}, "electron_density_of_states_mass_mₑ": 0.55, "effective_density_of_conduction_states_at_300_K_per_cm3": 1e+19, "conduction_bottom_at": "Γ", "distance_to_the_next_conduction_band_eV": 0.69, "hole_mass_mₑ": 8.6, "hole_masses_by_direction_mₑ": {"along c": 6.5, "along b": 6.9, "along a": 20}, "hole_density_of_states_mass_mₑ": 12, "effective_density_of_valence_states_at_300_K_per_cm3": 9.9e+20, "valence_top_at": "zone-boundary point k = (0.5, 0, 0)", "distance_to_the_next_valence_band_eV": 0.0}, "ground_state": {"method": "r²SCAN", "program": "dft", "energy_above_hull_meV_per_atom": 1, "magnetic_order": "none"}, "notes_on_the_results": {"notes": ["Two bands meet at the valence top, to within 5 meV.", "HSE06 puts the valence top at Γ, so the holes' masses may differ from these."]}, "run_times": {"this_property": ["r²SCAN single point with band energies, 6 runs (80 atoms, 12 k-points): from 40 s (bands at 20 k-points) to 8.6 min (bands at 320 k-points) on 16 vCPUs (AMD EPYC), summing to 25 min.", "BoltzTraP2, band interpolation and Boltzmann transport (80 atoms, 20 bands, 386 irreducible k-points): 7 s on 4 vCPUs (AMD EPYC).", "Together these used 6.7 vCPU-hours."]}}